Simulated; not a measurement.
{"formula": "BaZnF6", "space_group": "R-3m", "property": "magnetocrystalline anisotropy and orbital moments", "method": {"name": "r²SCAN with spin–orbit coupling, by second variation with a local stand-in for r²SCAN's exchange–correlation kernel in the spins' response", "program": "dft", "known_error": "Our tests hardly cover such a crystal, and so don't give its error."}, "notes": ["In the calculated order, spins are opposed in half of the Zn–Zn pairs at 4.89 Å and in all at 6.37 Å. The real crystal's pattern can be another.", "Orbital moments are means over a site's atoms, within atomic spheres, in second variation, and positive where parallel to the atom's spin.", "The finest k-mesh has 392 points, with 241 empty bands and a smearing of 0.05 eV.", "The anisotropy is for 0 K, and includes the dipolar energy. We haven't tested the orbital moments against measurements.", "The remaining notes are on the crystal's structure and ground state.", "r²SCAN can choose the wrong magnetic order, or give one to a crystal that really has none."], "caution": "Some of these results are doubtful; see the notes after them.", "structure": {"cell": {"a": 7.42, "c": 7.068}, "sites": [["Ba", "3a", 0, 0, 0], ["Zn", "3b", 0, 0, 0.5], ["F", "18h", 0.1158, 0.8842, 0.661]], "relaxed_in": "r²SCAN", "starting_structure": "a calculated one from the Alexandria database"}, "values": {"anisotropy_constant_MJ_per_m3": -0.012, "anisotropy_energy_meV_per_magnetic_atom": -0.0085, "easy_plane_at_right_angles_to": "c", "direction_is_clear_of_the_known_error": false, "orbital_moments_μB": {"spins along c": {"Zn": 0.022}, "spins along a": {"Zn": 0.025}}}, "ground_state": {"method": "r²SCAN", "program": "dft", "energy_above_hull_meV_per_atom": 75, "magnetic_order": "antiferromagnetic"}, "notes_on_the_results": {"notes": ["These values may be far off, even in sign, since it is an insulator whose Zn has 5 of one spin's d orbitals, and 5 of the other's, over 80% full.", "Spin–orbit coupling is added to the collinear state by second variation. In r²SCAN the spin moments within atomic spheres are Zn ±0.44, F ±0.24 μB. Without spin–orbit coupling, and on a rough k-mesh, the gap is about 0.4 eV.", "The spins come out lying in the plane at right angles to c. Along c they cost 0.0085 meV per magnetic atom more, so K = −0.0122 MJ/m³. K is less than semilocal functionals usually miss by in an insulator, so which direction is easier isn't settled.", "In meV per magnetic atom, the energy along a less that along c is made of −0.0051 from spin–orbit coupling in second variation and −0.0035 from the dipolar fields of every atom's moment, an anion's too (without a sample's shape). Half the change in each element's spin–orbit energy is Ba +0.0091, Zn −0.0089, F −0.0053. That splits what two elements cause together equally between them, and would add up to the first part if second order were exact.", "The remaining notes are on the crystal's structure and ground state.", "In r²SCAN, a gap as narrow as this crystal's is often half the real one, or less."]}, "run_times": {"this_property": ["r²SCAN single point with force-theorem magnetic anisotropy, 2 runs (32 atoms, 49 k-points, spin-polarised): 58 s and 2.6 min (392-point k-mesh for the non-self-consistent bands) on 16 vCPUs (AMD EPYC).", "pymatgen, Ewald sums of magnetic dipoles: 1 s on 4 vCPUs (AMD EPYC).", "Together these used 57 vCPU-minutes."]}}